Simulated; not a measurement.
{"formula": "LiSbSeS", "space_group": "Cc", "property": "refractive index and optical absorption", "method": {"name": "r²SCAN with spin–orbit coupling, by independent particles, with the shift that would give HSE06's gap without the coupling, and without excitons, local fields or phonons", "program": "dft"}, "notes": ["Optical spectrum by independent particles, in the DFT code with r²SCAN and spin–orbit coupling, on the structure that r²SCAN relaxed, without excitons, local fields or phonons. Each transition is smeared by 0.1 eV, which limits how well an onset is placed.", "The remaining notes are on the crystal's structure and ground state.", "The ground state's two gaps alone don't show whether spin–orbit coupling has inverted the bands.", "With spin–orbit coupling a gap in r²SCAN is usually too narrow, unless the bands are inverted, so it needn't be nearer the real one than the gap without."], "caution": "Some of these results are doubtful; see the notes after them.", "values": {"refractive_index_at_589_nm": null, "onset_of_direct_absorption_at_1_per_μm_eV": null}, "structure": {"cell": {"a": 12.612, "b": 5.676, "c": 5.738, "beta": 114.49}, "sites": [["Li", "4a", 0, 0.2402, 0], ["Sb", "4a", 0.2214, 0.2491, 0.7303], ["Se", "4a", 0.2584, 0.2502, 0.2993], ["S", "4a", 0.0151, 0.2473, 0.555]], "relaxed_in": "r²SCAN", "starting_structure": "a calculated one, made by putting other elements into a structure from the Materials Project or the Crystallography Open Database and relaxing it with the learned potential PET-OMat"}, "ground_state": {"method": "r²SCAN", "program": "dft", "energy_above_hull_meV_per_atom": 33, "magnetic_order": "none"}, "notes_on_the_results": {"notes": ["Since the unshifted direct gap with the coupling is so narrow, none of the figures in these notes is given as a value.", "Every transition is moved up by 0.04 eV, which without the coupling would make the least direct gap 0.32 eV, as in HSE06. The coupling narrows r²SCAN's least direct gap by 0.15 eV, to 0.13 eV, which the shift makes 0.18 eV. It narrows r²SCAN's band gap by 0.14 eV, and the same change turns the 0.31 eV in HSE06 into 0.17 eV.", "Averaged over polarisations, absorption reaches 1 per μm (10⁴ cm⁻¹) at 0.18 eV, which is 0.01 eV above the band gap of 0.17 eV, and 10 per μm at 0.71 eV. At 589 nm (2.10 eV) it is 54 per μm.", "Some polarisation reaches 1 per μm at 0.18 eV, and at 0.58 eV all of them do, a spread of 0.40 eV. The first polarisation lies along b and the last perpendicular to the bc plane, 90° apart.", "Up to 7 eV, the mean ε₂, smoothed by 0.1 eV, has peaks of 22 at 1.2 eV and 6.2 at 5.7 eV.", "With the ions held, the mean permittivity is 41.24 in the static limit, for a long-wave index of 6.42 and a birefringence of 5.637. At 589 nm the mean refractive index is 2.54 (1.97 along b, 3.27 along c and 3.23 perpendicular to the bc plane), with a birefringence of 1.291. That photon's energy lies above the direct gap, so the index there is the real part of a complex one, and can change fast with the wavelength. The mean index doesn't rise from 656 nm to 486, where it is 2.99 and 2.20, so it has no Abbe number.", "Sunlight (AM1.5G) offers 69.0 mA/cm² above the band gap of 0.17 eV, of which a film 500 nm thick on a mirror, with no reflection at its front, absorbs 68.9. With only the radiative loss of a perfect absorber with that gap, the film's efficiency would be 0.8%.", "Without the coupling, by the same functional and shift, absorption would reach 1 per μm at 0.32 eV, which is 0.01 eV above its band gap of 0.31 eV; the spread between polarisations would be 0.08 eV; at 589 nm the absorption would be 55 per μm and the index 2.54; the film's efficiency would be 5.3%.", "The coupling could be strong enough here to have inverted the bands, which this crystal's symmetry wouldn't show. If it has, this isn't an ordinary insulator's spectrum. With the coupling the unshifted direct gap is under 0.15 eV. In this sum one k-point at so narrow a gap stands for its whole cell of the mesh, or is missed, so the absorption near the edge and the permittivity can be out several times over.", "The remaining notes are on the crystal's structure and ground state.", "In r²SCAN, a gap as narrow as this crystal's is often half the real one, or less."], "on_the_method": {"known_error": "Our tests don't cover a spectrum that fails its checks."}}, "run_times": {"this_property": ["r²SCAN single point, 2 runs (8 atoms): 12 s (48 k-points) and 36 s (240 k-points) on 4 vCPUs (Intel Xeon).", "HSE06 single point with band energies, 4 runs (8 atoms, 75 k-points): from 32 s (bands at 14 k-points) to 47 s (bands at 15 k-points) on 16 vCPUs (Intel Xeon), summing to 2.7 min.", "r²SCAN+SOC single point with band energies (8 atoms, 75 k-points, with a search for the band edges over many further k-points): 47 s on 16 vCPUs (Intel Xeon).", "r²SCAN+SOC ground state and band symmetries (8 atoms, 6×6×6 k-mesh): 87 s on 16 vCPUs (Intel Xeon).", "r²SCAN+SOC single point with independent-particle optics (8 atoms, 384 k-points, 3,072-point k-mesh for the optics, 152 bands): 11 min on 16 vCPUs (Intel Xeon).", "r²SCAN single point with independent-particle optics (8 atoms, 384 k-points, 3,072-point k-mesh for the optics, 76 bands): 1.9 min on 16 vCPUs (Intel Xeon).", "r²SCAN single point with independent-particle optics (8 atoms, 200 k-points, 100-point k-mesh for the optics, 76 bands, k·p interpolation between the k-points): 97 s on 4 vCPUs (Intel Xeon).", "Together these used 4.8 vCPU-hours."]}}